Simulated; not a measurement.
{"formula": "BaAg2SnSe4", "space_group": "I222", "property": "Raman spectrum", "method": {"name": "harmonic modes at Γ, from force constants by displacements in r²SCAN+rVV10, and Born charges and Raman tensors by perturbation theory in r²SCAN, with Placzek's formula for a powder's areas at 532 nm and 300 K, off resonance", "program": "The DFT code, with our own scripts for the modes, their symmetries and their areas", "known_error": "In our tests on 40 insulators, half of 110 measured Raman lines were met within 1.4%, and nine in ten within 7%."}, "notes": ["Strongest means of largest area. Widths aren't calculated, and a narrow line may stand taller.", "Only a few kinds of bond are examined in naming a mode's motion, so it may also stretch others.", "The values leave out spin–orbit coupling.", "The remaining notes are on the crystal's structure and ground state.", "r²SCAN+rVV10 puts Cu's and Ag's filled d levels too high, so such a compound's gap is typically 0.6 to 1.1 eV too narrow, and can close."], "caution": "Some of these results are doubtful; see the notes after them.", "values": {"lines_allowed_by_symmetry": 21, "strongest_line_cm-1": null, "strongest_line_percent_of_area": null, "strongest_line_efficiency_1e-9_per_cm_per_sr": null, "total_efficiency_1e-9_per_cm_per_sr": null, "lines": [{"frequency_cm-1": 35, "symmetry": "B3", "area_percent_of_strongest": null, "kinetic_energy_and_motion": "Ba 38%, Ag 34%, Se 27%"}, {"frequency_cm-1": 41, "symmetry": "B2", "area_percent_of_strongest": null, "kinetic_energy_and_motion": "Ag 50%, Se 26%, Ba 19%"}, {"frequency_cm-1": 42, "symmetry": "B1", "area_percent_of_strongest": null, "kinetic_energy_and_motion": "Ag 71%"}, {"frequency_cm-1": 49, "symmetry": "B3", "area_percent_of_strongest": null, "kinetic_energy_and_motion": "Ag 65%, Se 18%"}, {"frequency_cm-1": 60, "symmetry": "B2", "area_percent_of_strongest": null, "kinetic_energy_and_motion": "Se 31%, Ag 29%, Ba 25%; stretches Ag–Se"}, {"frequency_cm-1": 66, "symmetry": "A", "area_percent_of_strongest": null, "kinetic_energy_and_motion": "Ag 100%"}, {"frequency_cm-1": 71, "symmetry": "B2", "area_percent_of_strongest": null, "kinetic_energy_and_motion": "Ag 42%, Se 34%, Sn 20%"}, {"frequency_cm-1": 85, "symmetry": "B1", "area_percent_of_strongest": null, "kinetic_energy_and_motion": "Ba 48%, Sn 26%, Se 24%"}, {"frequency_cm-1": 96, "symmetry": "B3", "area_percent_of_strongest": null, "kinetic_energy_and_motion": "Se 37%, Sn 35%, Ag 18%"}, {"frequency_cm-1": 103, "symmetry": "B3", "area_percent_of_strongest": null, "kinetic_energy_and_motion": "Se 70%, Ba 25%"}, {"frequency_cm-1": 103, "symmetry": "A", "area_percent_of_strongest": null, "kinetic_energy_and_motion": "Se 100%"}, {"frequency_cm-1": 107, "symmetry": "B2", "area_percent_of_strongest": null, "kinetic_energy_and_motion": "Se 65%, Ba 34%"}, {"frequency_cm-1": 127, "symmetry": "B1", "area_percent_of_strongest": null, "kinetic_energy_and_motion": "Se 67%, Ba 21%"}, {"frequency_cm-1": 135, "symmetry": "A", "area_percent_of_strongest": null, "kinetic_energy_and_motion": "Se 100%; stretches Ag–Se"}, {"frequency_cm-1": 144, "symmetry": "B1", "area_percent_of_strongest": null, "kinetic_energy_and_motion": "Se 98%; stretches Ag–Se"}, {"frequency_cm-1": 190, "symmetry": "B3", "area_percent_of_strongest": null, "kinetic_energy_and_motion": "Ag 52%, Se 48%; stretches Ag–Se"}, {"frequency_cm-1": 192, "symmetry": "B2", "area_percent_of_strongest": null, "kinetic_energy_and_motion": "Ag 49%, Se 46%; stretches Ag–Se"}, {"frequency_cm-1": 194, "symmetry": "A", "area_percent_of_strongest": null, "kinetic_energy_and_motion": "Se 100%; stretches Sn–Se"}, {"frequency_cm-1": 236, "symmetry": "B1", "area_percent_of_strongest": null, "kinetic_energy_and_motion": "Se 57%, Sn 42%; stretches Sn–Se"}, {"frequency_cm-1": 237, "symmetry": "B3", "area_percent_of_strongest": null, "kinetic_energy_and_motion": "Se 60%, Sn 39%; stretches Sn–Se"}, {"frequency_cm-1": 238, "symmetry": "B2", "area_percent_of_strongest": null, "kinetic_energy_and_motion": "Se 59%, Sn 40%; stretches Sn–Se"}], "optical_modes_by_where_symmetry_allows_them": {"Raman": "4A", "Raman and infrared": "5B1 + 6B2 + 6B3"}, "mean_electronic_permittivity": 7.19}, "structure": {"cell": {"a": 7.14, "b": 7.463, "c": 8.339}, "sites": [["Ag", "4i", 0, 0, 0.3208], ["Ba", "2b", 0.5, 0, 0], ["Sn", "2d", 0, 0.5, 0], ["Se", "8k", 0.205, 0.3019, 0.1738]], "relaxed_in": "r²SCAN+rVV10", "starting_structure": "a measured one from the Crystallography Open Database"}, "ground_state": {"method": "r²SCAN+rVV10", "program": "dft", "energy_above_hull_meV_per_atom": 0, "magnetic_order": "none"}, "notes_on_the_results": {"notes": ["In r²SCAN+rVV10 the least direct gap is only 0.60 eV, under our limit of 0.7 eV, below which a response of third order depends strongly on the gap, and may not be converged. So the lines' areas are unsettled, and nothing that rests on them counts as a value.", "Its lines under 50 cm⁻¹ aren't counted among the strongest, in the shares or in the efficiencies. They lie close to the laser's own line, and their areas go nearly as the inverse square of an unsure frequency. As calculated, and in percent of the strongest line above 50 cm⁻¹, those areas are 2 at 35, under 1 at 41, 7 at 42 and 23 at 49 cm⁻¹.", "By the unsettled areas, the line of largest area above 50 cm⁻¹, at 194 cm⁻¹ and of symmetry A, has an efficiency of 9481 × 10⁻⁹ per cm and steradian, and 54% of the area of all the transverse lines above 50 cm⁻¹. Together, they have 17512 × 10⁻⁹ per cm and steradian.", "In the vibration at 194 cm⁻¹, with the largest move of an atom taken as 0.1 Å, the first-order changes of length include +0.10 Å for Sn–Se (2.54 Å long), −0.04 to −0.02 Å for Ag–Se (2.57 to 2.95 Å long, and changing most at 2.95) and −0.05 to +0.01 Å for Ba–Se (3.41 to 3.42 Å long).", "With a least direct gap of only 0.60 eV in r²SCAN+rVV10, the Raman strengths are rough, and in our test a gap of 1.2 eV gave ZnO the wrong strongest line. They grow fast as a gap narrows, so any error in the gap shows in them, and a laser of 2.33 eV that is near the real gap, or above it, gives other strengths, by resonance.", "Polar modes are given at their transverse frequencies, with only the Raman area that is scattered within about 15 cm⁻¹ of those. Their longitudinal and oblique waves scatter at other frequencies, up to 249 cm⁻¹, and are left out of the lines, the total and the shares.", "A separate calculation of its harmonic spectrum, by frozen waves, found no imaginary mode at its own wavevectors."]}, "run_times": {"this_property": ["r²SCAN+rVV10 finite-difference Γ-point phonons with their ground state (8 atoms, 192 k-points): 98 s on 16 vCPUs (AMD EPYC).", "r²SCAN DFPT permittivity and Born charges with their ground state (8 atoms, 192 k-points, 8×8×8 k-mesh for the density and further k-points of its own for the field's response): 73 s on 16 vCPUs (AMD EPYC).", "r²SCAN DFPT Raman tensors and χ⁽²⁾ with their ground state (8 atoms, 4×4×4 k-mesh, 9×9×9 k-mesh for the density and further k-points of its own for the field's response): 15 min on 16 vCPUs (AMD EPYC).", "Together these used 4.8 vCPU-hours."]}}